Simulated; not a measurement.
{"material": "amorphous In₈₃W₁₇ oxide", "family": "amorphous oxide semiconductors", "design": {"base": "In", "second": "W", "second_percent": 17, "third": null, "third_percent": 0, "fourth": null, "fourth_percent": 0}, "nominal_atomic_percent": {"In": 30.13, "O": 63.7, "W": 6.17}, "method": "One cell of this glass, which learned potentials quenched from the melt and DFT then relaxed. One cell's values scatter about the glass's. Springs kept the hot anions from pairing. So fast a quench leaves more disorder than a real glass has, and the composition may really crystallise or unmix. VASP then calculated the cells in r²SCAN+rVV10 at one k-point, without spin. A cell counts as relaxed if no force is over 0.15 eV/Å. A learned potential proposes how the ions follow a strain or a field, and directions in which it slides are pinned. That can leave one cell's modulus a fifth too high. The moduli are Voigt's averages, an upper bound. Neighbours are counted within 1.32 times the cation's usual distance to its three nearest anions, and their means are over the cations. The mean bond length averages each kind of bond's median. The formation energy is from the elements' crystals and molecules, whose runs had their own cutoff and k-meshes, with no correction. The electrons' responses are plain r²SCAN's. ε∞ is from our DFT code, by perturbation theory on a 3×3×3 mesh, with the cells as VASP had relaxed them. The ions' part of κ is VASP's, with Born charges from a finite field at one k-point. The spectrum is VASP's, of independent electrons on a 3×3×3 mesh, with the empty bands raised by HSE06's shift. Tauc's line is fitted where α is 30,000 to 200,000 per cm, and no gap is given where it ends well below the cells' lowest transitions. The index is at 633 nm, from our DFT code's ε∞, with that spectrum's dispersion.", "check_against_measurements": {"summary": "Against measurements on dense films and bulk glasses of oxides and oxynitrides, this method's mean error, and its root-mean-square error in a change, were: density 1% low and 5% (45 cases); Young's modulus 18% low and 21% (29 cases); index 1% high and 3% (34 cases); dielectric constant κ 3% low and 37% (76 cases); Tauc gap 13% low and 23% (31 cases, and 1 with no value). Over amorphous materials of all sorts, they were 1% high and 2% for 50 bond lengths, and 1% high and 13% for 53 coordination numbers. No formation energy or thermal conductivity was compared. Those cases had ε∞ from VASP's finite field at one k-point, so the index and κ with our DFT code's ε∞ haven't been compared with measurements.", "properties": {"density": {"bar": "met", "least_change_taken_as_resolved": "12%"}, "Young's modulus": {"bar": "missed, with an error in a change of 21% (23% among films), against a bar of 11% and 64% for predicting no change", "least_change_taken_as_resolved": "26%"}, "refractive index": {"bar": "missed, with an error in a change of 4.1% among films, against a bar of 3.5% and 19% for predicting no change", "least_change_taken_as_resolved": "7%"}, "dielectric constant κ": {"bar": "missed, with an error in a change of 37% (45% among films), against a bar of 15% and 90% for predicting no change", "least_change_taken_as_resolved": "57%"}, "mean bond length": {"bar": "missed, with an error in a change of 2.7% among films, against a bar of 2% and 22% for predicting no change", "least_change_taken_as_resolved": "4%"}, "mean coordination number": {"bar": "missed, with an error in a change of 13% (15% among films), against a bar of 10% and 69% for predicting no change", "least_change_taken_as_resolved": "17%"}}}, "atoms_in_the_cell": {"In": 30, "O": 63, "W": 6}, "density_g_per_cm3": 7.157, "youngs_modulus_gpa": 91.975, "mean_coordination": 5.722, "mean_bond_length_angstrom": 2.121, "formation_energy_ev_per_atom": -1.899, "static_dielectric_constant": 17.352, "refractive_index": 2.175, "tauc_gap_ev": 3.226, "bulk_modulus_gpa": 81.766, "shear_modulus_gpa": 35.037, "electronic_dielectric_constant": 4.495, "hse06_gap_between_levels_at_gamma_ev": 2.994, "failures": [], "structure_from_the_learned_potential": {"cubic_cell_side_angstrom": 10.911, "positions_angstrom": {"In": [[2.727, 8.786, 7.624], [0.2, 0.136, 8.537], [8.643, 1.839, 1.294], [2.889, 2.7, 8.442], [5.285, 10.762, 8.885], [5.143, 3.673, 5.523], [7.991, 10.134, 10.519], [9.434, 4.859, 10.382], [0.978, 2.829, 0.054], [5.117, 5.672, 8.346], [2.124, 5.765, 6.569], [0.204, 10.607, 1.038], [10.846, 7.804, 8.911], [4.19, 0.705, 5.552], [9.113, 7.237, 1.629], [3.98, 8.488, 4.73], [3.739, 5.673, 2.491], [8.71, 9.89, 3.1], [2.673, 8.712, 10.733], [9.943, 7.297, 5.079], [5.951, 0.73, 2.868], [1.232, 7.809, 2.635], [2.324, 5.564, 10.154], [9.902, 4.594, 6.691], [6.665, 4.38, 2.297], [9.153, 1.657, 4.615], [9.769, 4.446, 2.941], [2.908, 0.436, 2.421], [6.936, 6.417, 5.195], [7.089, 9.586, 5.877]], "O": [[5.632, 6.529, 1.585], [10.032, 6.817, 10.626], [8.144, 3.011, 3.169], [3.135, 4.842, 8.22], [3.877, 2.367, 6.722], [7.418, 0.038, 1.577], [2.065, 9.52, 1.639], [5.461, 4.084, 9.79], [10.061, 3.394, 0.976], [8.342, 5.297, 1.476], [3.533, 7.247, 6.531], [4.561, 6.917, 9.963], [9.182, 2.674, 6.491], [0.632, 9.264, 7.347], [9.774, 0.75, 2.729], [7.098, 6.555, 9.933], [7.102, 0.895, 9.396], [5.973, 8.202, 4.791], [8.437, 7.902, 3.663], [4.533, 1.352, 1.382], [10.658, 6.332, 2.988], [9.85, 10.419, 5.164], [7.5, 8.375, 0.864], [9.587, 0.554, 10.718], [0.961, 0.774, 6.503], [1.208, 1.801, 9.15], [2.676, 1.97, 4.13], [8.722, 5.931, 8.083], [0.761, 8.382, 4.765], [2.963, 7.157, 3.611], [4.692, 9.007, 0.762], [5.478, 10.461, 6.833], [8.324, 7.971, 6.433], [10.308, 8.938, 1.961], [1.442, 1.312, 1.292], [6.707, 2.166, 7.085], [3.186, 4.572, 5.0], [9.144, 0.455, 7.792], [2.851, 9.924, 5.835], [8.899, 8.768, 8.944], [6.114, 5.05, 6.667], [0.997, 4.078, 6.02], [8.666, 3.313, 9.124], [0.551, 4.531, 9.754], [10.885, 3.001, 4.025], [4.372, 10.439, 3.688], [0.107, 6.441, 6.934], [8.893, 5.415, 4.988], [0.648, 9.599, 10.067], [6.697, 2.743, 0.766], [5.385, 2.033, 4.362], [3.429, 9.901, 9.158], [4.652, 4.048, 1.62], [1.972, 7.373, 9.11], [6.415, 9.083, 9.593], [6.165, 7.504, 7.58], [3.013, 3.548, 10.659], [4.424, 1.654, 9.655], [1.901, 4.335, 2.734], [7.456, 0.134, 4.418], [2.438, 6.741, 0.972], [5.732, 5.15, 3.956], [1.3, 10.833, 3.846]], "W": [[4.914, 2.875, 0.104], [1.778, 3.48, 4.297], [5.798, 7.724, 0.251], [0.742, 10.266, 5.408], [7.734, 7.414, 8.438], [8.088, 1.913, 8.114]]}}, "structure_relaxed_by_dft": {"cubic_cell_side_angstrom": 10.883, "positions_angstrom": {"In": [[2.7, 8.775, 7.595], [0.1, 0.126, 8.521], [8.633, 1.854, 1.258], [2.846, 2.676, 8.389], [5.274, 10.719, 8.864], [5.133, 3.663, 5.515], [7.985, 10.113, 10.492], [9.376, 4.887, 10.318], [0.947, 2.822, 0.027], [5.125, 5.626, 8.345], [2.126, 5.756, 6.559], [0.216, 10.579, 1.019], [10.815, 7.766, 8.894], [4.216, 0.699, 5.524], [9.105, 7.216, 1.651], [4.001, 8.477, 4.727], [3.711, 5.647, 2.483], [8.71, 9.872, 3.088], [2.679, 8.683, 10.703], [9.94, 7.274, 5.099], [5.961, 0.745, 2.84], [1.241, 7.788, 2.633], [2.3, 5.546, 10.111], [9.872, 4.598, 6.753], [6.64, 4.343, 2.299], [9.149, 1.652, 4.61], [9.749, 4.434, 2.939], [2.904, 0.435, 2.406], [6.92, 6.388, 5.183], [7.141, 9.595, 5.873]], "O": [[5.596, 6.516, 1.612], [10.057, 6.806, 10.651], [8.141, 2.997, 3.169], [3.138, 4.818, 8.194], [3.843, 2.353, 6.676], [7.423, 0.039, 1.548], [2.077, 9.493, 1.634], [5.481, 4.043, 9.76], [10.035, 3.421, 0.959], [8.306, 5.296, 1.492], [3.525, 7.247, 6.498], [4.546, 6.867, 9.951], [9.131, 2.68, 6.493], [0.609, 9.262, 7.313], [9.769, 0.759, 2.685], [7.082, 6.539, 9.929], [7.064, 0.893, 9.386], [5.998, 8.196, 4.823], [8.432, 7.893, 3.696], [4.53, 1.316, 1.344], [10.642, 6.313, 3.02], [9.801, 10.342, 5.125], [7.487, 8.352, 0.879], [9.593, 0.581, 10.627], [0.869, 0.814, 6.461], [1.177, 1.763, 9.115], [2.685, 1.961, 4.104], [8.74, 5.938, 8.178], [0.779, 8.36, 4.753], [2.981, 7.151, 3.6], [4.718, 9.01, 0.69], [5.496, 10.434, 6.81], [8.332, 7.963, 6.503], [10.295, 8.919, 1.961], [1.446, 1.318, 1.27], [6.621, 2.202, 7.074], [3.17, 4.558, 5.001], [9.016, 0.412, 7.694], [2.83, 9.932, 5.822], [8.913, 8.779, 8.967], [6.12, 5.024, 6.661], [0.976, 4.066, 6.027], [8.629, 3.28, 9.109], [0.524, 4.516, 9.662], [10.846, 2.973, 4.031], [4.381, 10.407, 3.662], [0.119, 6.455, 6.936], [8.872, 5.402, 5.029], [0.661, 9.569, 10.034], [6.67, 2.724, 0.801], [5.388, 2.046, 4.323], [3.437, 9.86, 9.131], [4.619, 4.028, 1.609], [1.976, 7.353, 9.072], [6.458, 9.013, 9.506], [6.121, 7.459, 7.568], [2.992, 3.533, 10.64], [4.372, 1.647, 9.602], [1.87, 4.333, 2.741], [7.446, 0.161, 4.392], [2.414, 6.718, 0.965], [5.709, 5.135, 3.951], [1.292, 10.806, 3.821]], "W": [[4.878, 2.846, 0.094], [1.767, 3.462, 4.305], [5.806, 7.669, 0.255], [0.741, 10.242, 5.394], [7.698, 7.458, 8.421], [8.022, 1.913, 8.067]]}}, "run_times": ["r²SCAN response to a field in our DFT code, 4 runs (99 atoms): 32 to 37 s each on one H100."]}